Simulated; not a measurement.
{"film": "amorphous In–Ga–Zn oxide (In:Ga:Zn = 3:1:1)", "defect": "one added H", "method": "Plane-wave PAW DFT in VASP 6.6.1, with the potentials In_d, Ga_d_GW, Zn, O and H, at 450 eV, in a periodic amorphous cell of about 72 metal atoms, made self-consistent at the one k-point (¼, ¼, ¼). Each run begins with a rough one in PBEsol, which in a charged cell gives a BRMIX warning, as it starts from neutral atoms. Every run is a single point at a structure that r²SCAN relaxed in our DFT code, in a cell that a learned potential had quenched. A defect's structure is a minimum from a search about one site. It needn't be the lowest there, nor its charge the stable one. The cell has one defect for about 100 O, and a uniform background cancels any charge. Its O are matched to the perfect film's by the least movement, which also names any vacant site, and a distance from the defect is from the nearest of that site and its H. The O K edge is the absorption of X-rays by one O's 1s electron, in the dipole approximation, as the mean of three polarisations. The cell is made self-consistent, without spin, with a whole 1s electron or half of one taken from that O and from the cell, in the meta-GGA r²SCAN or LAK. With that density held, the empty levels are found at four special k-points. A line's energy is its level, plus the cost in total energy of the whole hole in the same functional, plus one constant for each method, which puts crystalline ZnO's highest peak at 537.6 eV, the median of seven published spectra, which span 1.1 eV. Lines are Gaussians, 1 eV wide at half height, and there are no vibrations or excitations of a second electron. Everything is for 528 to 548 eV. The edge is where the cross-section first reaches 0.25 Mb, the mean energy is weighted by it, and a peak is a maximum that stands out by 3% of the highest. An initial-state shift is the depth of r²SCAN's 1s level with no hole, less the mean in the perfect cell. For that, the levels of the half of the atoms that lie furthest from the defect are aligned with the perfect cell's. The O is the hydroxyl's, or at a vacancy the one within 4 Å whose level the vacancy changes most, up or down. It's compared with the O at the same site of the perfect film. A film's spectrum would be the mean over all its O. The initial-state shifts aren't corrected for the charged defect's periodic images or background. In, Ga and Zn count as bonded to O within 2.65, 2.35 and 2.5 Å, and to H within 2.45, 2.2 and 2.25, and H to O within 1.3.", "film's_making": "The film is modelled by 8 cubic, periodic and stoichiometric cells of 168 atoms, with no surface and no hydrogen of their own. A learned potential cooled each from a melt, at 10 K/ps from 1,900 to 700 K, at no pressure. r²SCAN relaxed the cells to zero pressure, though a cube keeps a shear stress of about 1 GPa, and aged them: it put a vacancy (neutral, and +2) or a proton at each O, or a hydride beside each metal atom, relaxed, undid that and relaxed again, and kept any form that was over 0.04 eV lower with no O–O or metal–metal bond. A wider search can still find lower ones. A sputtered or ALD film isn't made so, and its structure may differ.", "known_errors": "At three sites in r²SCAN with a whole hole, a 3×3×3 mesh in place of the four k-points changed the cross-section by 1% on average, and moved the edge and peaks by at most 0.1 eV, though a faint peak can come or go. No larger cell was tried, and no second code has repeated a spectrum.", "lab_check": "Six measured peaks of crystalline β-Ga₂O₃, In₂O₃ and Mg(OH)₂ were compared with our nearest ones. On the scale that we had fixed beforehand, from the highest peaks of ZnO and MgO, r²SCAN's with a whole hole were 1.0 eV off on average, or 30% of the peaks' spacing, which misses our bar of 15%. That matched different peaks of MgO, so after seeing the spectra we set the scale here on ZnO alone. On it the miss is 0.5 eV (15%) with a whole hole in either functional, which is no fresh test. Half a hole does as well on the oxides, but gives no separate first peak in the hydroxide. The heights weren't checked, and we found no measured spectrum of a film like these or of a defect.", "series": "O K edges: added H atoms in amorphous In–Ga–Zn oxide (In:Ga:Zn = 3:1:1)", "cell": {"name": "cell 1, site 112", "atoms_with_no_defect": "In42 Ga14 Zn14 O98", "side_Å": 13.01, "film's_density_g/cm³": 6.27}, "charge": "+1", "hydrogen_is": "a hydroxyl", "atoms_within_4_Å_of_the_defect_or_described_below,_by_their_numbers_in_this_cell,_xyz_in_Å": "H 168: 0.00 0.00 0.00; O 82: -0.68 -0.33 -0.65; O 152: 1.48 0.53 0.43; In 9: 1.44 1.10 -1.64; In 30: -2.01 1.01 -1.62; Zn 61: 2.47 -1.32 0.20; In 18: -0.14 -1.76 -2.21; O 101: -0.20 2.44 -1.52; In 37: 1.41 -0.23 2.52; O 114: 1.43 -2.20 1.74; O 109: 1.37 -2.73 -0.95; O 122: -1.63 -2.35 1.50; O 112: -0.22 2.75 1.79; O 151: -0.61 0.07 3.29; O 130: -2.25 2.49 0.23; O 128: 1.52 -0.45 -2.98; Ga 52: -0.57 3.33 0.09; In 26: -0.02 -3.36 0.58; In 12: -2.05 1.74 2.26; O 89: -1.71 -0.62 -3.12; O 78: -3.64 -0.32 -0.65; O 125: -1.44 -3.25 -1.11; Ga 48: -1.84 -1.32 2.96; In 40: -3.10 -2.27 -0.03; In 22: 3.29 1.82 1.15; O 119: 3.56 -0.27 1.74", "O": "atom 82", "is": "a hydroxyl's O", "neighbours_(and_how_many_O_each_metal_has)": "In at 2.12 Å (7 O), In at 2.18 Å (6 O); H at 0.992 Å", "from_the_defect_Å": 0.99, "in_the_perfect_film": "In at 2.06 Å (7 O), In at 2.09 Å (6 O), In at 2.15 Å (5 O)", "moved_from_there_Å": 0.31, "initial-state_shift_in_r²SCAN_eV": 0.46, "of_which_the_change_from_the_perfect_film_eV": 0.99, "absorption_in_the_perfect_film": {"cross-section_in_Mb_at_every_0.5_eV_from_528_eV": {"r²SCAN, whole hole": "0.00 0.00 0.00 0.01 0.05 0.12 0.25 0.45 0.67 0.90 0.99 0.83 0.60 0.49 0.51 0.52 0.52 0.53 0.55 0.63 0.66 0.63 0.57 0.55 0.64 0.72 0.67 0.59 0.53 0.45 0.43 0.41 0.36 0.30 0.26 0.25 0.26 0.29 0.34 0.37 0.35", "r²SCAN, half a hole": "0.00 0.00 0.01 0.04 0.09 0.17 0.30 0.47 0.68 0.93 1.07 0.94 0.74 0.65 0.61 0.58 0.60 0.59 0.66 0.74 0.75 0.69 0.62 0.67 0.80 0.90 0.89 0.77 0.62 0.55 0.55 0.50 0.41 0.34 0.31 0.30 0.32 0.38 0.42 0.41 0.38", "LAK, whole hole": "0.00 0.00 0.00 0.02 0.05 0.12 0.25 0.43 0.64 0.85 0.94 0.80 0.62 0.52 0.53 0.51 0.50 0.51 0.53 0.60 0.62 0.59 0.53 0.53 0.62 0.70 0.67 0.59 0.52 0.45 0.43 0.42 0.36 0.30 0.26 0.25 0.25 0.29 0.34 0.37 0.35"}, "peaks_in_eV_(and_Mb)": {"r²SCAN, whole hole": "532.9 (0.99), 537.9 (0.66), 540.5 (0.72)", "r²SCAN, half a hole": "533.0 (1.07), 537.8 (0.76), 540.7 (0.91), 547.1 (0.42)", "LAK, whole hole": "532.9 (0.94), 537.8 (0.63), 540.6 (0.70)"}, "edge_eV": {"r²SCAN, whole hole": 531.01, "r²SCAN, half a hole": 530.83, "LAK, whole hole": 531.01}, "mean_energy_eV": {"r²SCAN, whole hole": 538.28, "r²SCAN, half a hole": 538.39, "LAK, whole hole": 538.3}}, "absorption_with_the_defect": {"cross-section_in_Mb_at_every_0.5_eV_from_528_eV": {"r²SCAN, whole hole": "0.00 0.00 0.00 0.00 0.00 0.00 0.01 0.02 0.06 0.15 0.31 0.51 0.68 0.73 0.66 0.66 0.76 0.75 0.66 0.65 0.69 0.79 0.98 1.01 0.90 0.87 0.90 0.88 0.75 0.61 0.56 0.52 0.45 0.38 0.32 0.31 0.30 0.30 0.32 0.31 0.30", "r²SCAN, half a hole": "0.00 0.00 0.00 0.00 0.00 0.00 0.02 0.05 0.10 0.20 0.34 0.52 0.64 0.67 0.65 0.63 0.69 0.70 0.66 0.63 0.58 0.65 0.79 0.85 0.81 0.86 1.08 1.23 1.13 1.02 0.93 0.80 0.65 0.49 0.42 0.40 0.39 0.40 0.39 0.37 0.37", "LAK, whole hole": "0.00 0.00 0.00 0.00 0.00 0.00 0.00 0.02 0.05 0.12 0.26 0.45 0.64 0.74 0.71 0.71 0.78 0.75 0.66 0.65 0.70 0.78 0.93 0.96 0.85 0.81 0.85 0.86 0.76 0.63 0.56 0.53 0.46 0.39 0.33 0.31 0.30 0.29 0.31 0.31 0.30"}, "peaks_in_eV_(and_Mb)": {"r²SCAN, whole hole": "534.4 (0.73), 536.2 (0.77), 539.3 (1.03), 541.2 (0.91)", "r²SCAN, half a hole": "534.5 (0.67), 536.3 (0.71), 539.4 (0.85), 541.5 (1.23)", "LAK, whole hole": "534.6 (0.74), 536.1 (0.79), 539.3 (0.98), 541.3 (0.87)"}, "edge_eV": {"r²SCAN, whole hole": 532.84, "r²SCAN, half a hole": 532.7, "LAK, whole hole": 532.97}, "mean_energy_eV": {"r²SCAN, whole hole": 539.5, "r²SCAN, half a hole": 540.02, "LAK, whole hole": 539.54}}, "change_from_the_perfect_film_eV": {"edge": {"r²SCAN, whole hole": 1.83, "r²SCAN, half a hole": 1.87, "LAK, whole hole": 1.96}, "mean energy": {"r²SCAN, whole hole": 1.23, "r²SCAN, half a hole": 1.63, "LAK, whole hole": 1.24}}, "run_times": ["r²SCAN ground state, with core levels and field gradients, in VASP, 2 runs (168 to 169 atoms): 529 to 929 s each on 16 vCPUs (AMD EPYC, Intel Xeon).", "r²SCAN single point with a core hole, and its absorption at that density, in VASP, 2 runs (168 to 169 atoms): 2,757 to 2,987 s each on 16 vCPUs (AMD EPYC).", "r²SCAN single point with half a core hole, and its absorption at that density, in VASP, 2 runs (168 to 169 atoms): 2,745 to 3,204 s each on 16 vCPUs (AMD EPYC, Intel Xeon).", "LAK single point with a core hole, and its absorption at that density, in VASP, 2 runs (168 to 169 atoms): 2,053 to 2,136 s each on 16 vCPUs (Intel Xeon).", "LAK ground state, with core levels and field gradients, in VASP, 2 runs (168 to 169 atoms): 913 to 953 s each on 16 vCPUs (AMD EPYC, Intel Xeon)."]}